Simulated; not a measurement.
{"formula": "Zn2(O2)F4", "space_group": "C2/m", "property": "relaxed structure and formation energy", "method": {"name": "r²SCAN+rVV10", "program": "dft", "known_error": "On layered crystals in our tests, it missed measured formation enthalpies by 0.08 eV per atom and volumes by 1.9% on average; but in 131 F-rich crystals, r²SCAN+rVV10, mostly without a U, made every volume smaller than the measured one, by 6% on average. Its competing phases and elements may have used any of our builds. Put on one zero, their energies agreed within 0.13 meV per atom in nine of ten, but about one magnetic run in fifty ended in another state."}, "notes": ["A learned potential took the relaxation's first steps, and DFT finished it. No distortion of lower symmetry was looked for, except any that an order of spins or orbitals brings, so the crystal may be unstable against one.", "The hull is built from a list of measured and predicted phases of these elements, in the same method. Most of those were relaxed by a learned potential and then loosely by DFT, which in a few left the potential's cell as it was.", "A label such as F1 counts that element's sites, in the structure's order.", "The formation energy is relative to hcp Zn, O₂ molecules and F₂ molecules.", "Our list of phases has no other structure of this formula, so none was compared.", "Its gap is called direct or indirect in the zone of the magnetic cell, which is twice as large as the crystal's primitive cell and folds its bands.", "Where the moments lie on non-metals, the gap in r²SCAN+rVV10 can be far narrower than a hybrid functional's.", "r²SCAN+rVV10 can choose the wrong magnetic order, or give one to a crystal that really has none."], "values": {"formation_energy_eV_per_atom": -1.889, "energy_above_hull_meV_per_atom": 92, "cohesive_energy_eV_per_atom": 3.47, "band_gap_eV": 3.18, "gap_is_direct": false, "least_direct_gap_eV": 3.22, "density_g_per_cm3": 3.28, "volume_Å3_per_atom": 15.13, "magnetic_order": "antiferromagnetic", "kind_of_order_is_decided_in_this_method": true, "net_moment_μB_per_formula_unit": 0.0, "dimensions_of_bonding": 2, "is_polar": false, "nearest_neighbours_Å": {"O–O": 1.21, "Zn–F": 2.03}, "neighbours": {"Zn": "6 F (2 at 2.03 and 4 at 2.04 Å) [ZnF₆ octahedron, angles 81 to 101°]", "O": "1 O at 1.21 Å", "F1": "3 Zn at 2.04 Å", "F2": "3 Zn (2 at 2.03 and 1 at 2.04 Å)"}, "shortest_distances_of_other_pairs_Å": {"Zn–Zn": 3.1}, "lowest_mixture_of_other_formulas": [{"formula": "ZnF2", "space_group": "P4_2/mnm", "share_of_atoms": 0.75, "formation_energy_eV_per_atom": -2.619, "structure_is_from": "the Materials Project"}, {"formula": "O2", "space_group": "C2/m", "share_of_atoms": 0.25, "formation_energy_eV_per_atom": -0.068, "structure_is_from": "the Materials Project"}], "energy_above_that_mixture_meV_per_atom": 92}, "structure": {"cell": {"a": 14.759, "b": 3.101, "c": 5.385, "beta": 79.15}, "sites": [["Zn", "4i", 0.2478, 0, 0.2507], ["O", "4i", 0.0178, 0, 0.3896], ["F", "4i", 0.1838, 0, 0.6203], ["F", "4i", 0.3175, 0, 0.8847]], "relaxed_in": "r²SCAN+rVV10", "before_relaxation": {"source": "a calculated one from the Alexandria database", "space_group": "C2/m", "cell": {"a": 16.227, "b": 3.192, "c": 5.5, "beta": 92.34}, "sites": [["Zn", "4i", 0.2494, 0, 0.2495], ["O", "4i", 0.0034, 0, 0.3888], ["F", "4i", 0.19, 0, 0.5768], ["F", "4i", 0.3107, 0, 0.9247]]}}, "notes_on_the_results": {"notes": ["Through its 6 F, Zn shares edges with 6 Zn. That count leaves out O.", "The strongest bonds, judged by their lengths, form layers and separate O₂ groups, and the shortest contact between those is O–F at 2.95 Å."]}, "run_times": {"relaxation_and_ground_state": ["The learned potential PET-MAD, first guess at the structure, which DFT may not use (8 atoms): 15 s on 4 vCPUs (AMD EPYC).", "r²SCAN+rVV10 single point, 12 runs: from 7 s (8 atoms, 60 k-points, light settings) to 15 s (8 atoms, 162 k-points, spin-polarised, light settings) on 4 vCPUs (AMD EPYC), summing to 2.2 min.", "r²SCAN+rVV10 single point, 7 runs (spin-polarised, light settings): from 6 s (16 atoms, 40 k-points) to 22 s (32 atoms, 48 k-points) on 16 vCPUs (AMD EPYC), summing to 73 s.", "r²SCAN+rVV10 relaxation, 6 runs (spin-polarised): from 6 s (8 atoms, 100 k-points, 2 steps) to 22 s (16 atoms, 168 k-points, 5 steps) on 16 vCPUs (AMD EPYC), summing to 78 s.", "r²SCAN+rVV10 single point with band energies, 2 runs (16 atoms, 168 k-points, spin-polarised): 18 s (bands at 14 k-points) and 27 s (bands at 154 k-points) on 16 vCPUs (AMD EPYC).", "Together these used 62 vCPU-minutes."]}}